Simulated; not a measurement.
{"formula": "Fr2RbTlBr6", "space_group": "Fm-3m", "property": "spin–orbit splittings at the band edges", "method": {"name": "r²SCAN with spin–orbit coupling", "program": "dft", "known_error": "In our tests on 11 semiconductors with no atom heavier than tellurium, r²SCAN's split-off energies were typically 5% under the measured ones (in Carrier and Wei, arXiv:cond-mat/0403409), while its gaps are usually too narrow, and its spin splittings have had only one test against measurement (Sakano et al., arXiv:1205.3005)."}, "notes": ["The bands, and so the gap, were made self-consistent with spin–orbit coupling, with no atom moved.", "The crystal has an inversion, which with time reversal keeps every level twofold, so no band's spins are split.", "The remaining notes are on the crystal's structure and ground state.", "Nearly all the compounds of Fr from which the hull is built are copies of like elements' compounds, so a missing competing phase is likelier than usual.", "The gap of a halide in r²SCAN+rVV10 is typically 25 to 35% too narrow, by our tests."], "caution": "Some of these results are doubtful; see the notes after them.", "structure": {"cell": {"a": 11.79}, "sites": [["Fr", "8c", 0.25, 0.25, 0.25], ["Rb", "4a", 0, 0, 0], ["Tl", "4b", 0.5, 0.5, 0.5], ["Br", "24e", 0.2683, 0, 0]], "relaxed_in": "r²SCAN+rVV10", "starting_structure": "a guess, made by putting other elements into another crystal's structure, with its cell estimated from like compounds, by learned potentials and a fit to DFT's volumes"}, "values": {"r²SCAN_gap_without_the_coupling_eV": 2.08, "r²SCAN_gap_with_the_coupling_eV": 2.0, "valence_top_at": "Γ", "conduction_bottom_at": "Γ", "valence_spin_splitting_meV": 0, "valence_spin_splitting_coefficient_α_eV_Å": 0, "conduction_spin_splitting_meV": 0, "conduction_spin_splitting_coefficient_α_eV_Å": 0}, "ground_state": {"method": "r²SCAN+rVV10", "program": "dft", "energy_above_hull_meV_per_atom": 40, "magnetic_order": "none"}, "notes_on_the_results": {"notes": ["Without the coupling, the valence edge at Γ is a threefold level. With it, the second pair of levels there lies under 1 meV lower than the first, and the third 241 meV lower. The closest fit to one threefold level has a split-off energy of 241 meV. That doesn't count as a value, since without the coupling another level lies 324 meV lower, and the coupling here may be strong enough to mingle the two.", "Without the coupling, the conduction edge isn't a threefold level that lies clear of the other bands, so it gets no split-off energy."]}, "run_times": {"this_property": ["r²SCAN single point, 2 runs (10 atoms): 10 s (3×3×3 k-mesh) and 19 s (5×5×5 k-mesh) on 4 vCPUs (Intel Xeon).", "r²SCAN single point with band energies, 2 runs (10 atoms, 3×3×3 k-mesh): 9 s (bands at 2 k-points) and 27 s (bands at 22 k-points) on 4 vCPUs (Intel Xeon).", "r²SCAN+SOC single point with band energies (10 atoms, 3×3×3 k-mesh, with a search for the band edges over many further k-points): 37 s on 16 vCPUs (AMD EPYC).", "Together these used 14 vCPU-minutes."]}}